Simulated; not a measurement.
{"formula": "C24H24N2O8", "space_group": "P-1", "property": "effective masses", "method": {"name": "r²SCAN+rVV10 without spin–orbit coupling or phonons, as the bare bands' conductivity masses, averaged over each edge's carriers at 300 K", "program": "The DFT code and BoltzTraP2 26.3.1"}, "notes": ["A carrier's mass is the harmonic mean over directions.", "The distance to the next band is the least at one k-point, among the states within 0.1 eV of the edge.", "Values are capped at 50 mₑ. A heavier mass is only rough, and the interpolation's noise can make it far too light.", "Coordinates of k are in the reciprocal axes of the conventional cell.", "The remaining notes are on the crystal's structure and ground state.", "In a crystal of molecules, the gap in r²SCAN+rVV10 was typically 35 to 45% narrower than by G₀W₀ in our tests."], "caution": "The crystal's structure or ground state is in some doubt; see the notes after the results.", "structure": {"cell": {"a": 6.838, "b": 7.301, "c": 11.604, "alpha": 92.21, "beta": 83.98, "gamma": 64.09}, "sites": [["C", "2i", 0.0077, 0.1276, 0.2461], ["C", "2i", 0.0558, 0.2233, 0.436], ["C", "2i", 0.0998, 0.6439, 0.3293], ["C", "2i", 0.125, 0.309, 0.6261], ["C", "2i", 0.1386, 0.1625, 0.3192], ["C", "2i", 0.1564, 0.7456, 0.52], ["C", "2i", 0.1907, 0.567, 0.2036], ["C", "2i", 0.202, 0.8478, 0.7117], ["C", "2i", 0.2317, 0.6724, 0.4006], ["C", "2i", 0.2844, 0.7836, 0.5958], ["C", "2i", 0.4039, 0.1011, 0.9921], ["C", "2i", 0.4807, 0.2334, 0.9218], ["H", "2i", 0.07, 0.0777, 0.1549], ["H", "2i", 0.1831, 0.4155, 0.8672], ["H", "2i", 0.2173, 0.5104, 0.9943], ["H", "2i", 0.3011, 0.8766, 0.77], ["H", "2i", 0.3018, 0.1445, 0.2882], ["H", "2i", 0.2824, 0.0744, 0.9489], ["H", "2i", 0.3224, 0.1852, 0.077], ["H", "2i", 0.3627, 0.5187, 0.8668], ["H", "2i", 0.3989, 0.6387, 0.3659], ["H", "2i", 0.3968, 0.7396, 0.0371], ["H", "2i", 0.4476, 0.7618, 0.5613], ["H", "2i", 0.4483, 0.8365, 0.1667], ["O", "2i", 0.0614, 0.6263, 0.1278], ["O", "2i", 0.1871, 0.2535, 0.5071], ["O", "2i", 0.2645, 0.3184, 0.6791], ["O", "2i", 0.392, 0.4507, 0.1823], ["N", "2i", 0.2969, 0.4354, 0.9118]], "relaxed_in": "r²SCAN+rVV10", "starting_structure": "a measured one from the Crystallography Open Database"}, "values": {"electron_mass_mₑ": 4.8, "electron_masses_by_direction_mₑ": {"at 17° from the normal to the ac plane": 2.8, "at 16° from a": 3.8, "normal to the ab plane": "over 50"}, "electron_density_of_states_mass_mₑ": 4.6, "effective_density_of_conduction_states_at_300_K_per_cm3": 2.5e+20, "conduction_bottom_at": "zone-boundary point k = (0.5, 0.5, 0)", "distance_to_the_next_conduction_band_eV": 0.43, "hole_mass_mₑ": 6.3, "hole_masses_by_direction_mₑ": {"at 10° from b": 2.9, "at 14° from the normal to the bc plane": 8.2, "normal to the ab plane": "over 50"}, "hole_density_of_states_mass_mₑ": 5.9, "effective_density_of_valence_states_at_300_K_per_cm3": 3.6e+20, "valence_top_at": "zone-boundary point k = (0, 0.5, −0.5)", "distance_to_the_next_valence_band_eV": 0.19}, "ground_state": {"method": "r²SCAN+rVV10", "program": "dft", "energy_above_hull_meV_per_atom": 171, "magnetic_order": "none"}, "notes_on_the_results": {"notes": ["Electrons, whose edge lies at the zone-boundary point k = (0.5, 0.5, 0): 2.82 mₑ at 17° from the normal to the ac plane, 3.83 at 16° from a and 150 normal to the ab plane, with a harmonic mean of 4.82. Their density-of-states mass, with all bands and valleys, is 4.63 mₑ. At the edge's own wavevector, the next band lies 0.72 eV higher. Among the states within 0.1 eV of the edge, that vertical distance falls to about 0.43 eV.", "Holes, whose edge lies at the zone-boundary point k = (0, 0.5, −0.5): 2.88 mₑ at 10° from b, 8.21 at 14° from the normal to the bc plane and 190 normal to the ab plane, with a harmonic mean of 6.33. Their density-of-states mass, with all bands and valleys, is 5.92 mₑ. At the edge's own wavevector, the next band lies 0.32 eV lower. Among the states within 0.1 eV of the edge, that vertical distance falls to about 0.19 eV.", "The remaining notes are on the crystal's structure and ground state.", "The crystal's relaxation moved far from the starting structure.", "Its volume ends 9% smaller than in the measured structure from which it began. The calculation leaves out thermal and zero-point expansion."], "on_the_method": {"known_error": "We have no test on crystals of molecules or on bands as narrow as its electrons' and holes', whose masses depend strongly on the functional, and whose real carriers often hop as small polarons."}}, "run_times": {"this_property": ["r²SCAN+rVV10 single point with band energies, 5 runs (58 atoms, 18 k-points): from 6 s (bands at 7 k-points) to 53 s (bands at 306 k-points) on 16 vCPUs (AMD EPYC), summing to 2.5 min.", "BoltzTraP2, band interpolation and Boltzmann transport (58 atoms, 5 bands, 329 irreducible k-points): 4 s on 4 vCPUs (Intel Xeon).", "Together these used 40 vCPU-minutes."]}}